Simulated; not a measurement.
{"formula": "Nb5W5Mo2", "space_group": "C2/m", "property": "optical response and colour of a metal", "method": {"name": "r²SCAN", "program": "dft", "known_error": "In our tests on 21 metals, its reflectance near 633 nm missed the measured one by 4 percentage points in the median, but by 19 to 28 in copper, TiN and AuAl₂, and in an earlier test by 38 in VN."}, "notes": ["The spectrum is that of independent particles, without local fields or spin–orbit coupling. The free electrons' damping isn't calculated, but taken as 0.1 eV. The transitions between bands are smeared by 0.1 eV, and their lifetimes, which would smooth peaks and dips, are left out.", "A reflectance is a flat surface's at normal incidence, and the colour is that of its mirror reflection in daylight. They and ε are means over polarisations. The film is free-standing and has that mean ε, and the sunlight is AM1.5G. The sphere is far smaller than the wavelength, and a value for a range is a mean over photon energy.", "The lowest plasmon is taken as the first energy at which ε₁ rises through zero with an ε₂ under 2, or under 5 if that zero is sharp. The strongest peak of energy loss can lie far higher. Over 8 eV ε₁ often grazes zero, so the plasmon can be many eV wide, and another zero could have counted. Its energy hasn't been tested against measurement."], "structure": {"cell": {"a": 9.66, "b": 4.546, "c": 9.614, "beta": 109.34}, "sites": [["Nb", "2a", 0, 0, 0], ["Nb", "4i", 0.1639, 0, 0.5001], ["Nb", "4i", 0.2526, 0, 0.2487], ["W", "2d", 0, 0.5, 0.5], ["W", "4i", 0.3317, 0, 0.9966], ["W", "4i", 0.421, 0, 0.7523], ["Mo", "4i", 0.0837, 0, 0.7533]], "relaxed_in": "r²SCAN", "starting_structure": "a calculated one from the Alexandria database"}, "values": {"unscreened_plasma_energy_of_free_electrons_eV": 6.63, "least_unscreened_plasma_energy_over_polarisations_eV": 6.33, "polarisation_of_plasmon_and_onset": "none, as they are those of the mean ε", "lowest_plasmon_eV": 10.71, "interband_onset_eV": null, "reflectance_percent": {"450 nm": 56, "550 nm": 56, "633 nm": 59, "650 nm": 60}, "permittivity_at_633_nm": {"ε1": -3.2, "ε2": 24}, "interband_ε2": {"0.5 eV": 67, "0.75 eV": 43, "1 eV": 34, "1.25 eV": 32, "1.5 eV": 29, "2 eV": 23, "3 eV": 22, "5 eV": 23}, "plasmonic_quality_−ε1/ε2_at_633_nm": 0.14, "colour_CIELAB": {"L*": 80, "a*": 2, "b*": 0, "C*": 2}, "sunlight_absorbed_by_an_opaque_piece_percent": 34, "daylight_through_a_10_nm_film_percent": 19, "width_of_hyperbolic_range_eV": 0.0, "absorption_of_a_small_sphere_in_water_um2_per_um3": {"400 to 700 nm": 11, "700 to 1350 nm": 4.0}, "mean_interband_ε2_from_800_to_2500_nm": 38}, "ground_state": {"method": "r²SCAN", "program": "dft", "energy_above_hull_meV_per_atom": 11, "magnetic_order": "none"}, "notes_on_the_results": {"notes": ["The free electrons' plasma energy is 6.63 eV (7.0 along b, 6.6 nearly perpendicular to the bc plane and 6.3 at 9° from c). The mean ε₁ first rises through zero at 2.23 eV, but with an ε₂ of 23 that is too damped to count as a plasmon. The lowest zero that is sharp, or has little loss, is the plasmon at 10.71 eV.", "Up to 8 eV, the mean ε₂ of the transitions between bands has a local peak of 24 at 5.1 eV. It is already over 1 at 0.3 eV, the lowest energy that is looked at, so no onset is given. A clear window, in which it stays under 1 just above the plasmon, is looked for only where the plasmon lies under 5 eV.", "The absorption of a small sphere of it in water has no strong, clear peak between 0.5 and 5 eV, but rises to 23 μm² per μm³ by 5 eV. The sphere's plasmon needs ε₁ near −3.5 and a small ε₂.", "From 2.18 eV to 2.29 eV, ε₁ is negative for one polarisation and positive for another. But to count as hyperbolic it has to be larger in size than ε₂ in both, and no such range is 0.05 eV wide. Within that stretch it comes nearest at 2.24 eV, where ε is −0.54 + 23i at 12° from a and 0.45 + 23i at 31° from c."]}, "run_times": {"this_property": ["r²SCAN single point with independent-particle optics (12 atoms, 300 k-points, 204 bands, k·p interpolation between the k-points): 2.0 min on 16 vCPUs (AMD EPYC)."]}}